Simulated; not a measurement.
{"formula": "Nb5Rh4Cu", "space_group": "P4/mmm", "property": "Bader charges", "method": {"name": "r²SCAN, with Bader's analysis of the density", "program": "our DFT code", "known_error": "In our tests on over 100 crystals, our DFT code's and VASP's mean charges of an element differed by 0.01 e in the median, and by about 0.3 e at most, in perchlorates, where our DFT code's match a calculation with all the electrons."}, "notes": ["Sites are numbered by element in the order of the structure's list, and are given only where an element's atoms differ by 0.05 e or more.", "A Bader charge is not an oxidation state: in a salt it's usually smaller, and in an alloy it also counts how the atoms share the space.", "Our own script averages the atoms' charges, and gives any maximum of the density on a bond between two like atoms of a non-metal or metalloid to those atoms.", "Electrons between the atoms, as in an electride, count as an atom's unless the density has a maximum there."], "structure": {"cell": {"a": 2.838, "c": 19.236}, "sites": [["Nb", "1a", 0, 0, 0], ["Nb", "2g", 0, 0, 0.201], ["Nb", "2g", 0, 0, 0.4011], ["Rh", "2h", 0.5, 0.5, 0.1], ["Rh", "2h", 0.5, 0.5, 0.3011], ["Cu", "1d", 0.5, 0.5, 0.5]], "relaxed_in": "r²SCAN", "starting_structure": "a calculated one from the Alexandria database"}, "values": {"mean_charges_e": {"Nb": 0.97, "Rh": -1.03, "Cu": -0.73}, "charges_of_unlike_sites_e": {"Nb1": 1.02, "Nb2": 1.03, "Nb3": 0.87}, "mean_basin_volumes_Å3": {"Nb": 13.9, "Rh": 17.5, "Cu": 15.1}}, "ground_state": {"method": "r²SCAN", "program": "our DFT code", "energy_above_hull_meV_per_atom": 50, "magnetic_order": "none"}, "run_times": {"this_property": ["Our DFT code, r²SCAN single point with Bader charges (10 atoms, 576 k-points): 36 s on 4 vCPUs (Intel Xeon)."]}}